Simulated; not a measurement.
{"formula": "K2P2S6", "space_group": "Immm", "property": "band gap under pressure", "method": {"name": "r²SCAN+rVV10, from cells of slightly less and more volume with the shape and atoms relaxed, at 0 K", "program": "dft", "known_error": "In our tests of r²SCAN on nine mostly stiff crystals without moments, the gap's dE/d ln V was on average 1.0 eV from the measured one and its dE/dP 7 meV per GPa, though a soft crystal's error per GPa can be many times that."}, "notes": ["The remaining notes are on the crystal's structure and ground state.", "The gap in r²SCAN+rVV10 is typically 20 to 30% too narrow, by our tests."], "structure": {"cell": {"a": 6.828, "b": 8.12, "c": 9.082}, "sites": [["K", "4g", 0, 0.2581, 0], ["P", "4i", 0, 0, 0.3383], ["S", "4h", 0, 0.1926, 0.5], ["S", "8m", 0.2478, 0, 0.2267]], "relaxed_in": "r²SCAN+rVV10", "starting_structure": "a calculated one from the Materials Project"}, "values": {"gap_slope_with_pressure_meV_per_GPa": -78.7, "gap_slope_with_log_volume_eV": 1.26, "least_direct_gap_slope_with_log_volume_eV": 1.13, "hydrostatic_bulk_modulus_GPa": 16.0}, "ground_state": {"method": "r²SCAN+rVV10", "program": "dft", "energy_above_hull_meV_per_atom": 0, "band_gap_eV": 1.89, "magnetic_order": "none"}, "notes_on_the_results": {"notes": ["With 2% less and more volume (steps of 0.02 in ln V), and the shape and atoms relaxed, the pressure changes by +0.34 and −0.30 GPa, which is a bulk modulus of 16.0 GPa. Each 1% of volume changes a by 0.25%, b by 0.54% and c by 0.21%.", "The r²SCAN+rVV10 gap changes by −26 meV when squeezed and by +25 meV when stretched, so dE/d ln V is 1.26 eV and dE/dP is −78.7 meV per GPa.", "The least direct gap changes by −23 meV when squeezed and by +22 meV when stretched, so its dE/d ln V is 1.13 eV and its dE/dP is −70.7 meV per GPa."]}, "run_times": {"this_property": ["r²SCAN+rVV10 relaxation in a fixed cell, 6 runs (10 atoms, 144 k-points): from 5 s (1 step) to 10 s (6 steps) on 16 vCPUs (AMD EPYC), summing to 48 s.", "r²SCAN+rVV10 single point with band energies, 3 runs (10 atoms, 45 k-points): from 11 s (bands at 40 k-points) to 12 s (bands at 39 k-points) on 4 vCPUs (AMD EPYC), summing to 34 s.", "Together these used 15 vCPU-minutes."]}}